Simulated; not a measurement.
{"formula": "Co3(SeO3)3·H2O", "space_group": "P-1", "property": "altermagnetism and spin splitting", "method": {"name": "r²SCAN+U (U = 2.3 eV on Co)", "program": "dft", "known_error": "Its classing of a given order agreed with a second analysis for all 137 antiferromagnets in our tests, so it is as sure as the calculated order and structure."}, "notes": ["These values belong to the calculated collinear order, which may well not be the real one, and another order would have others.", "The remaining notes are on the crystal's structure and ground state.", "In our tests on oxides, the gap in r²SCAN with a U missed measured ones by 0.5 eV on average, and was about as often too wide as too narrow.", "r²SCAN+U can choose the wrong magnetic order, or give one to a crystal that really has none."], "values": {"is_altermagnet": false, "largest_spin_moment_within_a_sphere_μB": 2.62}, "structure": {"cell": {"a": 8.121, "b": 8.27, "c": 8.54, "alpha": 69.28, "beta": 62.95, "gamma": 67.54}, "sites": [["Co", "1a", 0, 0, 0], ["Co", "1h", 0.5, 0.5, 0.5], ["Co", "2i", 0.1538, 0.5368, 0.2978], ["Co", "2i", 0.2168, 0.3559, 0.8896], ["H", "2i", 0.4455, 0.3084, 0.0999], ["H", "2i", 0.4612, 0.6238, 0.814], ["Se", "2i", 0.0675, 0.7324, 0.7375], ["Se", "2i", 0.2966, 0.1694, 0.5629], ["Se", "2i", 0.3248, 0.8283, 0.2007], ["O", "2i", 0.0354, 0.4457, 0.1735], ["O", "2i", 0.0463, 0.195, 0.065], ["O", "2i", 0.0976, 0.3269, 0.5269], ["O", "2i", 0.1968, 0.7861, 0.1138], ["O", "2i", 0.2091, 0.0203, 0.7475], ["O", "2i", 0.2884, 0.6027, 0.7427], ["O", "2i", 0.3102, 0.6395, 0.3731], ["O", "2i", 0.3661, 0.2886, 0.6425], ["O", "2i", 0.4181, 0.3721, 0.1913], ["O", "2i", 0.4487, 0.2259, 0.9538]], "relaxed_in": "r²SCAN+U (U = 2.3 eV on Co)", "starting_structure": "a measured one from the Crystallography Open Database"}, "ground_state": {"method": "r²SCAN+U", "program": "dft", "energy_above_hull_meV_per_atom": 0, "magnetic_order": "antiferromagnetic"}, "notes_on_the_results": {"notes": ["In the calculated order, spins are parallel out to 3.18 Å, and opposed in all of the Co3–Co3 pairs at 3.22 Å and in all of the Co4–Co4 pairs at 3.52 Å. An element's sites are numbered as they come in the structure. The real crystal's pattern can be another.", "It isn't an altermagnet, since a translation takes one spin's atoms to the other's, which makes the two spins' bands the same at every k-point. None of the orders that were searched is one."]}}